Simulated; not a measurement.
{"series": "Exchange of iPr-amd in Mn(iPr-amd)2 with a co-reactant, in the gas", "what_changes": "the co-reactant", "about": "These values are gathered from the members' own records, and the series may have further members that aren't given here. A pair of members is compared in the methods that have both. The methods disagree on it if two put it in opposite orders, each by more than any stated margin, and it's otherwise too close to tell if one is within that margin. Signs are counted likewise. A percentage is null where the mean size is within the margin. Agreement between methods doesn't show that they're right.", "quantities": [{"quantity": "the reaction's enthalpy at 298 K, in kJ/mol", "methods_and_checks": ["Single points, in Gaussian bases, on PBE0-D3(BJ) structures, with shared vibrational and spin–orbit terms. CCSD(T) is in a triple-zeta basis, with MP2's correction to quadruple zeta. A member may never have been made. The check that follows covers only the members that are marked as within it. On 30 measured exchange enthalpies (nearly all the mean, per ligand, of replacing all of a centre's halides, methyls or hydrides with HF or water), ωB97M-V is off by a mean of 5 kJ/mol (11%), and passes the marks that were set beforehand."], "members": [{"member": "HF, which leaves F on the centre and gives H–iPr-amd", "ωB97M-V": -0.9, "PBE0-D3(BJ)": 0.3, "r²SCAN-D4": -5.4, "ωB97M(2)": 4.2}, {"member": "NH3, which leaves NH2 on the centre and gives H–iPr-amd", "ωB97M-V": 93.8, "PBE0-D3(BJ)": 92.1, "r²SCAN-D4": 89.8, "ωB97M(2)": 96.5}, {"member": "H2O, which leaves OH on the centre and gives H–iPr-amd", "ωB97M-V": 53.7, "PBE0-D3(BJ)": 53.6, "r²SCAN-D4": 48.2, "ωB97M(2)": 56.4}], "agreement": {"margin": 4.0, "all methods": {"on_each_member's_sign": {"agree": 2, "disagree": 1}, "on_each_pair's_order": {"agree": 3, "disagree": 0}}, "PBE0-D3(BJ) against ωB97M-V": {"on_each_member's_sign": {"agree": 2, "disagree": 0, "too_close_to_tell": 1}, "on_each_pair's_order": {"agree": 3, "disagree": 0}, "mean_difference": -0.2, "mean_absolute_difference_as_percent_of_the_mean_size": 2.0, "mean_absolute_difference_in_changes_between_members_as_percent_of_their_mean_size": 3.1}, "r²SCAN-D4 against ωB97M-V": {"on_each_member's_sign": {"agree": 2, "disagree": 0, "too_close_to_tell": 1}, "on_each_pair's_order": {"agree": 3, "disagree": 0}, "mean_difference": -4.67, "mean_absolute_difference_as_percent_of_the_mean_size": 9.4, "mean_absolute_difference_in_changes_between_members_as_percent_of_their_mean_size": 1.6}, "ωB97M(2) against ωB97M-V": {"on_each_member's_sign": {"agree": 2, "disagree": 0, "too_close_to_tell": 1}, "on_each_pair's_order": {"agree": 3, "disagree": 0}, "mean_difference": 3.5, "mean_absolute_difference_as_percent_of_the_mean_size": 7.1, "mean_absolute_difference_in_changes_between_members_as_percent_of_their_mean_size": 2.5}}}]}